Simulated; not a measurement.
{"formula": "LiCr5S8", "space_group": "Cm", "property": "magnetic ground state among collinear orders", "method": {"name": "r²SCAN", "program": "dft", "known_error": "On insulators without a U in our tests, it told rightly whether a magnet has a net moment or is an antiferromagnet in 124 of 135, missed measured ordered moments by 0.4 μB on average, and gave an order to 9 of 22 that really have none. Its competing phases and elements may have used any of our builds. Put on one zero, their energies agreed within 0.13 meV per atom in nine of ten, but about one magnetic run in fifty ended in another state."}, "notes": ["The moments are spins alone, and a site's is that within a sphere whose radius is about 0.4 of its atom's shortest bond.", "A label such as Cr1 counts that element's sites, in the structure's order."], "caution": "Some of these results are doubtful; see the notes after them.", "values": {"magnetic_order": "antiferromagnetic", "kind_of_order_is_decided_in_this_method": true, "net_moment_μB_per_formula_unit": 0.0, "site_moments_μB": {"Cr1": [2.63, -2.63], "Cr2": [2.72, -2.72], "Cr3": [2.69, -2.69], "Cr4": [2.71, -2.71], "Cr5": [2.7, -2.7], "S2": [0.11, -0.11], "S3": [0.11, -0.11], "S4": [0.04, -0.04], "S5": [0.08, -0.08], "S7": [0.05, -0.05]}, "list_of_orders": [{"order": "spins opposed in all of the Cr1–Cr2 pairs at 3.02 Å, none of the Cr4–Cr5 pairs at 3.08 Å, all of the Cr1–Cr3 pairs at 3.45 Å, all of the Cr1–Cr5 pairs at 3.67 Å, none of the Cr3–Cr4 pairs at 4.39 Å, all of the Cr1–Cr2 pairs at 4.59 Å and none of the Cr4–Cr5 pairs at 4.64 Å", "energy_meV_per_magnetic_atom": -6.2}, {"order": "spins opposed in all of the Cr1–Cr2 pairs at 3.02 Å, none of the Cr4–Cr5 pairs at 3.08 Å, none of the Cr1–Cr3 pairs at 3.45 Å, all of the Cr1–Cr5 pairs at 3.67 Å, none of the Cr3–Cr4 pairs at 4.39 Å, all of the Cr1–Cr2 pairs at 4.59 Å and none of the Cr4–Cr5 pairs at 4.64 Å", "energy_meV_per_magnetic_atom": -6.0}, {"order": "the ground state's order (spins opposed in all of the Cr1–Cr2 pairs at 3.02 Å, all of the Cr4–Cr5 pairs at 3.08 Å, all of the Cr1–Cr3 pairs at 3.45 Å, all of the Cr1–Cr5 pairs at 3.67 Å, all of the Cr3–Cr4 pairs at 4.39 Å, all of the Cr1–Cr2 pairs at 4.59 Å and all of the Cr4–Cr5 pairs at 4.64 Å)", "energy_meV_per_magnetic_atom": -6.0}, {"order": "parallel spins", "energy_meV_per_magnetic_atom": 0}]}, "structure": {"cell": {"a": 18.013, "b": 3.463, "c": 8.745, "beta": 105.28}, "sites": [["Li", "2a", 0, 0, 0], ["Cr", "2a", 0.0471, 0, 0.3519], ["Cr", "2a", 0.0928, 0, 0.7001], ["Cr", "2a", 0.3879, 0, 0.3666], ["Cr", "2a", 0.6844, 0, 0.0333], ["Cr", "2a", 0.7291, 0, 0.3885], ["S", "2a", 0.1475, 0, 0.2089], ["S", "2a", 0.2154, 0, 0.8795], ["S", "2a", 0.3022, 0, 0.5335], ["S", "2a", 0.4748, 0, 0.1941], ["S", "2a", 0.5593, 0, 0.8552], ["S", "2a", 0.6267, 0, 0.5266], ["S", "2a", 0.8115, 0, 0.2173], ["S", "2a", 0.9637, 0, 0.5193]], "relaxed_in": "r²SCAN", "starting_structure": "a calculated one from the Alexandria database"}, "ground_state": {"method": "r²SCAN", "program": "dft", "energy_above_hull_meV_per_atom": 32}, "notes_on_the_results": {"notes": ["By their coarse meshes of k-points, the list's energies can be several meV off.", "An estimate puts this formula's other structure higher. It rests on a stored DFT result in the DFT code's r²SCAN.", "Spins are opposed in all of the Cr1–Cr2 pairs at 2.94 Å and in all of the Cr4–Cr5 pairs at 3.00 Å.", "This is the lowest state found from 44 collinear starts. The list's distances and energies, per Cr, are from rougher runs with fewer k-points, on the structure relaxed from parallel spins. With the two compared states relaxed and with the full k-points, this state lies 12.9 meV per Cr below parallel spins. The order that is lowest in the list ends 1.1 meV per Cr above this one. The list leaves out further states, from −5.1 up.", "Without a U, the gap in r²SCAN of a compound with moments on an open d shell can be several times too narrow."]}}